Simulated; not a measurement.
{"formula": "CsErCdSe3", "space_group": "Cmcm", "property": "effective masses", "method": {"name": "r²SCAN+rVV10 without spin–orbit coupling or phonons, as the bare bands' conductivity masses, averaged over each edge's carriers at 300 K", "program": "Our DFT code and BoltzTraP2 26.3.1", "known_error": "We have no test with 4f electrons in the core, and in our tests against HSE06 with spin–orbit coupling, r²SCAN's mean masses were 8% off for the electrons of 12 semiconductors and 13% off for the holes of nine, which were mostly too light."}, "notes": ["A carrier's mass is the harmonic mean over directions.", "The distance to the next band is the least at one k-point, among the states within 0.1 eV of the edge.", "Real 4f levels, which are left out, can lie within the gap, and then take the place of a band edge.", "Coordinates of k are in the reciprocal axes of the conventional cell.", "The remaining notes are on the crystal's structure and ground state.", "Er is calculated as trivalent, with its 4f electrons held in the core, so their moment and levels are left out. Its PAW file is pslibrary's, regenerated with an added f projector that was set by agreement with VASP.", "The gap in r²SCAN+rVV10 is usually too narrow, but the 4f levels that are left out, above all Pr's and Tb's, can really lie inside a wide gap, and make the real one narrower still."], "caution": "Some of these results are doubtful; see the notes after them.", "structure": {"cell": {"a": 4.21, "b": 15.84, "c": 10.998}, "sites": [["Cs", "4c", 0, 0.2568, 0.25], ["Er", "4a", 0, 0, 0], ["Cd", "4c", 0, 0.5436, 0.25], ["Se", "4c", 0, 0.941, 0.25], ["Se", "8f", 0, 0.3801, 0.5421]], "relaxed_in": "r²SCAN+rVV10", "starting_structure": "a calculated one from the Alexandria database"}, "values": {"electron_mass_mₑ": 0.53, "electron_masses_by_direction_mₑ": {"along a": 0.26, "along c": 0.98, "along b": 1.2}, "electron_density_of_states_mass_mₑ": 0.81, "effective_density_of_conduction_states_at_300_K_per_cm3": 1.8e+19, "conduction_bottom_at": "zone-boundary point k = (0, 1, 0)", "distance_to_the_next_conduction_band_eV": 0.13, "hole_mass_mₑ": 0.75, "hole_masses_by_direction_mₑ": {"along a": 0.33, "along c": 1.4, "along b": 4.1}, "hole_density_of_states_mass_mₑ": 1.1, "effective_density_of_valence_states_at_300_K_per_cm3": 3e+19, "valence_top_at": "Γ", "distance_to_the_next_valence_band_eV": 0.02}, "ground_state": {"method": "r²SCAN+rVV10", "program": "our DFT code", "energy_above_hull_meV_per_atom": 0, "magnetic_order_without_4f_moments": "none"}, "notes_on_the_results": {"notes": ["HSE06 puts the conduction bottom at Γ, so the electrons' masses may differ from these."]}, "run_times": {"this_property": ["Our DFT code, r²SCAN+rVV10 single point with band energies, 6 runs (12 atoms, 48 k-points): from 9 s (bands at 34 k-points) to 51 s (bands at 320 k-points) on 16 vCPUs (Intel Xeon), summing to 2.4 min.", "BoltzTraP2, band interpolation and Boltzmann transport (12 atoms, 7 bands, 662 irreducible k-points): 20 s on 4 vCPUs (AMD EPYC).", "Together these used 39 vCPU-minutes."]}}